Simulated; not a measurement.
{"formula": "Zr2RuPdBi2", "space_group": "I-42d", "property": "spin–orbit splittings at the band edges", "method": {"name": "r²SCAN with spin–orbit coupling", "program": "dft", "known_error": "In our tests on 11 semiconductors with no atom heavier than tellurium, r²SCAN's split-off energies were typically 5% under the measured ones (in Carrier and Wei, arXiv:cond-mat/0403409), while its gaps are usually too narrow, and its spin splittings have had only one test against measurement (Sakano et al., arXiv:1205.3005)."}, "notes": ["The bands, and so the gap, were made self-consistent with spin–orbit coupling, with no atom moved.", "Coordinates of k are in the reciprocal axes of the conventional cell."], "caution": "The crystal's structure or ground state is in some doubt; see the notes after the results.", "structure": {"cell": {"a": 6.45, "c": 12.856}, "sites": [["Zr", "8d", 0.2405, 0.25, 0.125], ["Ru", "4a", 0, 0, 0], ["Pd", "4b", 0, 0, 0.5], ["Bi", "8d", 0.7521, 0.25, 0.125]], "relaxed_in": "r²SCAN", "starting_structure": "a calculated one from the Open Quantum Materials Database"}, "values": {"r²SCAN_gap_without_the_coupling_eV": 0.82, "r²SCAN_gap_with_the_coupling_eV": 0.76, "valence_top_at": "Γ", "conduction_bottom_at": "near k = (0.02, 0, 0.73)", "valence_spin_splitting_meV": 0, "valence_spin_splitting_coefficient_α_eV_Å": "under 0.05", "conduction_spin_splitting_meV": 4}, "ground_state": {"method": "r²SCAN", "program": "dft", "energy_above_hull_meV_per_atom": 0, "magnetic_order": "none"}, "notes_on_the_results": {"notes": ["Without the coupling, the valence edge at Γ has three levels within 16 meV. With it, the second pair of levels there lies 8.0 meV lower than the first, and the third 287 meV lower. The closest fit to one threefold level has a split-off energy of 283 meV. That doesn't count as a value, since without the coupling another level lies 541 meV lower, and the coupling here may be strong enough to mingle the two.", "Without the coupling, the conduction edge isn't a threefold level that lies clear of the other bands, so it gets no split-off energy.", "Spins at the valence edge: the band's two branches lie within 1 meV of each other. Near Γ they have no splitting that is linear in k, or one with a coefficient under 0.05 eV Å. The fit gives about 0.022, which is too small to be resolved here.", "Spins at the conduction edge: the band's two branches lie 4.1 meV apart. The edge lies 0.134 Å⁻¹ from the zone-boundary point k = (0, 0, 1), where time reversal makes them meet, and 56 meV lower than the band there. That is more than the splitting, so the edge has been moved by something else, and no linear coefficient describes it.", "The remaining notes are on the crystal's structure and ground state.", "Spin–orbit coupling narrows the gap in r²SCAN little, if at all. In our tests on such compounds of Pb, Bi or Po, that gap was typically 20 to 30% narrower than HSE06's, which may itself be too wide."]}, "run_times": {"this_property": ["r²SCAN+SOC single point with band energies (12 atoms, 75 k-points, with a search for the band edges over many further k-points): 59 s on 16 vCPUs (AMD EPYC)."]}}